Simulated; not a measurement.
{"formula": "NbSe2", "space_group": "P-3m1", "property": "electric field gradients and quadrupole couplings", "method": {"name": "r²SCAN+rVV10", "program": "dft", "known_error": "In our tests on 74 crystals, 83 quadrupole couplings of various elements lay typically 10% from the measured ones, and within 25% four times in five, though small ones can be far off."}, "notes": ["The gradients are for atoms at rest. Vzz is the tensor's principal value of largest size. A coupling is the size of eQVzz/h, for the isotope's tabulated quadrupole moment Q (Stone, IAEA, INDC(NDS)-0833, 2021)."], "caution": "Some of these results are doubtful; see the notes after them.", "values": {"sites": {"Nb": {"Vzz_1e21_V_per_m2": -7.64, "asymmetry": 0.0, "Vzz_axis": "along c", "isotope": "93Nb", "quadrupole_coupling_size_MHz": 59.1, "highest_NQR_line_MHz": 9.85}, "Se": {"Vzz_1e21_V_per_m2": -3.53, "asymmetry": 0.0}}}, "measured": ["Measured on NbSe2 (P63/mmc): quadrupole coupling 62 MHz (for Nb, roughly, for ⁹³Nb, above the charge-density-wave transition, by nuclear magnetic resonance)."], "structure": {"cell": {"a": 3.486, "c": 6.28}, "sites": [["Nb", "1a", 0, 0, 0], ["Se", "2d", "1/3", "2/3", 0.2626]], "relaxed_in": "r²SCAN+rVV10", "starting_structure": "a calculated one from the Materials Project"}, "ground_state": {"method": "r²SCAN+rVV10", "program": "dft", "energy_above_hull_meV_per_atom": 46, "magnetic_order": "none"}, "notes_on_the_results": {"notes": ["By Löwdin's projections, Nb's d orbitals hold 4.09 electrons, and dxy + dx²−y² − (dxz + dyz)/2 − dz² is −0.14, with z along the axis of Vzz. These counts move charge from anions to cations, so they compare only between sites with like neighbours, and to about 0.03 electron. A positive imbalance makes Vzz more positive, but uneven p orbitals, which aren't counted, often outweigh it.", "At Se, a coarser mesh of k-points may change the gradient by up to a quarter, or by 0.04 × 10²¹ V/m² where it is small.", "The remaining notes are on the crystal's structure and ground state.", "The crystal lies 46 meV per atom above another structure of this formula, a measured one (COD 1539310) in space group P6_3/mmc."]}, "run_times": {"this_property": ["r²SCAN+rVV10 single point with electric field gradients, 2 runs (3 atoms): 6 s (6,877 k-points) and 14 s (18,432 k-points) on 16 vCPUs (AMD EPYC).", "r²SCAN+rVV10 single point (3 atoms, 3,600 k-points): 20 s on 4 vCPUs (AMD EPYC).", "Together these used 6.7 vCPU-minutes."]}}